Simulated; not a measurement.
{"step": "CpH* → (Cp)* + H*", "abbreviations": {"CpH": "cyclopentadiene, C5H6", "Cp": "cyclopentadienyl, C5H5"}, "face": "CoSi₂(111)", "about": "Part of a network of reactions for the thermal atomic layer deposition of CoSi2 on itself. The slab was cut from the crystal at rev-vdW-DF2's lattice (a = 5.349 Å), and is 10.7 Å thick, with its lowest 50% of atoms held and Si outermost. In rev-vdW-DF2 it had the lowest surface energy of 18 endings of 9 low-index faces that aren't polar, each in its smallest cell, at chemical potentials midway between those of the film's equilibria with its two neighbouring solids. In rev-vdW-DF2's tests of this slab with Cl, CO and an adatom, a finer k-mesh than the energies' moved an energy of adsorption by up to 0.02 eV (1.6%), a wider cell (where the site was the same) by 0.01 eV (1.2%), and more held layers by 0.09 eV (7.5%), where the percentages are of those energies' mean size.", "method": "Plane-wave PAW DFT in our DFT code. rev-vdW-DF2 made the structures and vibrations, from starts that learned potentials proposed, and r²SCAN+rVV10, optB88-vdW and RPBE are single points on those structures. optB88-vdW is close kin to rev-vdW-DF2, so their agreement shows little, and RPBE has no dispersion, so it binds large fragments too weakly. A star marks what is adsorbed. Each fragment is alone in its cell on a clean face, where a film that grows is crowded and rough. Energies are electronic, with no zero-point energy unless they say so. The slab is Co36Si72, with its lowest 54 atoms held, in a cell of 1.12 nm² by 27.5 Å, with a dipole correction. Its k-mesh is 2×2 shifted for structures and 3×3 shifted for energies, which are extrapolated from a Gaussian smearing of 0.2 eV. Each energy had a search for lower electronic states. rev-vdW-DF2's also tested for a magnet, and the other methods have spin only where it found one. Wavenumbers are with the slab held still, so by the reduced mass the stretch of a bond to one of its atoms is too low, by up to about half where that atom is much the lighter. Reactants and products are each at their lowest found, and apart, from runs that aren't among those timed here. Free molecules and solids were relaxed in rev-vdW-DF2 too, in cells and meshes of their own, and each method has one cutoff for them and the slab. Atoms count as bonded within 1.22 times the sum of their covalent radii plus 0.1 Å, and hollows of different stacking aren't told apart.", "search": "The learned potential PET-MAD began 18 scans and 40 guesses with the bonds half made, and refined the lowest, which it also tried at 24 other places. Another learned potential climbed from 32 copies of the lowest tops. DFT tried 4 of the lowest paths, and a lower one may exist. Moves between sites and conformers are taken to be faster than the step. One calculator jumped between all these structures, which is the likely cause of any warning on its trajectory's energy.", "known_errors": ["Against 15 barriers of small molecules on Ru, Rh, Ir and NiAl, derived from measurements (three are those of functionals that match molecular beams, one of them RPBE), the mean absolute error was 0.41 eV (46% of the mean size) in rev-vdW-DF2, 0.50 (55%) in r²SCAN+rVV10, 0.35 (39%) in optB88-vdW and 0.16 (18%) in RPBE. On average rev-vdW-DF2 put the 7 from the gas 0.56 eV (77%) too low, the 5 splittings on the surface 0.29 eV (31%) too low and the 3 recombinations 0.28 eV (22%) too high. In rev-vdW-DF2, 29 differences between them of over 0.2 eV (0.87 on average) were 58% off, and 86% had the right sign. So rev-vdW-DF2 missed our pass mark (0.2 eV and 25%, with differences under 50% off and 85% right in sign). RPBE met it. Trends between faces are barely tested. No measured case had a halogen, a precursor or a large ligand, or was on Mo or a silicide.", "A random 162 steps were searched again on PET-MAD alone, about three times as hard and from another seed. In rev-vdW-DF2 its top was over 0.1 eV lower (about 14% of a typical barrier) in 24, and that much higher in 11. Only 10 of the lower ones were converged saddles that lead to the products, and those were at most 0.5 eV lower.", "As a test of the program alone, VASP made r²SCAN+rVV10 single points on the same structures for 1099 steps of smaller fragments without spin. Its barriers differed from our DFT code's by a mean 0.004 eV (0.6% of their mean size), and by at most 0.03."], "outcome": "The top is a saddle that was converged on DFT's forces, with a negative curvature along its mode. DFT relaxations from its two sides gave the structures before and after it. Those could stop at 0.05 eV/Å, so either may be a shelf and no true minimum.", "top_above_the_reactants_eV": {"rev-vdW-DF2": 1.0, "r²SCAN+rVV10": 1.16, "optB88-vdW": 0.92, "RPBE": 0.71, "range": "0.45 eV, 47% of their mean size (0.24 eV without RPBE)"}, "top_above_the_free_molecule_eV": {"rev-vdW-DF2": -0.07, "r²SCAN+rVV10": -0.24, "optB88-vdW": -0.03, "RPBE": 0.86, "range": "1.10 eV, 367% of their mean size (0.21 eV without RPBE)", "signs": "differ, but only by RPBE's"}, "reaction_energy_eV": {"rev-vdW-DF2": 0.12, "r²SCAN+rVV10": 0.03, "optB88-vdW": 0.14, "RPBE": 0.04, "range": "0.11 eV, of values near zero (0.11 eV without RPBE)", "signs": "too near zero to tell"}, "rates": {"about": "By transition-state theory, at kT/h over the highest in free energy of the top and the two sides, with no tunnelling, diffusion or count of equivalent paths. Where two fragments meet, a constant is per site, and is to be multiplied by both coverages. The adsorbate's atoms vibrate harmonically on a rigid slab, with imaginary modes and those under 50 cm⁻¹ raised to that, which understates the entropy of what is loosely bound.", "°C": [200, 300, 400], "forward": {"rev-vdW-DF2_zero_point_change_to_the_top_eV": -0.19, "rev-vdW-DF2_prefactor_over_the_top_at_300_°C_per_s": "2.6e+14", "log10_rate_constant_per_s": {"rev-vdW-DF2": [5.6, 7.3, 8.5], "r²SCAN+rVV10": [4.0, 5.9, 7.3], "optB88-vdW": [6.5, 8.0, 9.1], "RPBE": [8.8, 9.9, 10.6], "range": [4.8, 4.0, 3.3], "range_without_RPBE": [2.5, 2.1, 1.8]}}, "backward": {"rev-vdW-DF2_zero_point_change_to_the_top_eV": -0.05, "rev-vdW-DF2_prefactor_over_the_top_at_300_°C_per_s": "4.0e+13", "log10_rate_constant_per_s": {"rev-vdW-DF2": [4.7, 6.3, 7.4], "r²SCAN+rVV10": [2.0, 4.1, 5.6], "optB88-vdW": [5.8, 7.2, 8.2], "RPBE": [6.9, 8.1, 9.0], "range": [4.9, 4.0, 3.4], "range_without_RPBE": [3.8, 3.1, 2.6]}}, "from_the_gas": {"about": "Of an ideal gas that is trapped at every collision, and then either leaves or takes this step, on 15 sites a nm².", "collisions_per_site_and_s_at_10_Pa": [9900.0, 9000.0, 8300.0], "log10_chance_per_collision": {"rev-vdW-DF2": [-2.2, -2.4, -2.5], "r²SCAN+rVV10": [-0.6, -1.0, -1.3], "optB88-vdW": [-2.6, -2.8, -2.8], "RPBE": [-12.1, -10.6, -9.5], "range": [11.5, 9.6, 8.2], "range_without_RPBE": [2.0, 1.8, 1.5]}}}, "in_rev-vdW-DF2": {"apart": {"CpH*": "C to 1 Co (×2); C to 1 Si (×2)", "(Cp)*": "C to 1 Si; C to 1 Co and 1 Si (×2)", "H*": "H to 1 Co and 1 Si"}, "along_the_path": {"before": {"eV_against_the_top_on_the_structures_mesh": -0.6, "parting_C7–H9_Å": 1.1, "bonded": "C to 1 Si"}, "top": {"eV_against_the_top_on_the_structures_mesh": 0.0, "parting_C7–H9_Å": 1.36, "bonded": "C to 1 Si"}, "after": {"eV_against_the_top_on_the_structures_mesh": -0.7, "parting_C7–H9_Å": 2.77, "bonded": "H to 1 Co and 1 Si; C to 1 Si"}}, "at_the_top": {"bonds_to_the_slab_Å": {"C10–Si(s)": [2.0]}, "own_bonds_Å": {"C1–C3": 1.38, "C3–C5": 1.41, "C5–C7": 1.42, "C7–H9": 1.36, "C1–C10": 1.47, "C7–C10": 1.51}, "bader_charge_e": -0.34, "bader_charges_e": {"C1": -0.03, "C3": -0.03, "C5": -0.01, "C7": -0.08, "C10": -0.5}, "work_function_eV": {"clean": 5.15, "with_it": 4.34}, "largest_move_of_a_slab_atom_Å": 0.09, "wavenumbers_cm-1": "791i 52 65 120 129 200 270 517 557 721 770 791 806 836 908 920 932 953 1008 1050 1066 1084 1144 1192 1263 1365 1402 1460 2988 3056 3106 3113 3133", "structure_Å": "C1 0.00 0.00 2.58; H2 -0.91 0.59 2.45; C3 0.09 -1.22 3.23; H4 -0.74 -1.75 3.69; C5 1.43 -1.66 3.20; H6 1.79 -2.61 3.59; C7 2.19 -0.79 2.38; H8 3.27 -0.69 2.43; H9 2.09 -1.48 1.22; C10 1.31 0.40 2.07; H11 1.69 1.38 2.41; Si(s) 1.27 0.58 0.07"}}, "notes": ["In RPBE the reactant lies above the free molecule at this structure, so that method's rates here mean little.", "No barrier was sought between the gas and its adsorbed state."], "run_times": ["a search for a fragment's poses with the learned potential PET-MAD (119 atoms): 319 s on 16 vCPUs (AMD EPYC).", "a search for a step's saddles with the learned potential PET-MAD (119 atoms): 1,053 s on 16 vCPUs (AMD EPYC).", "rev-vdW-DF2 search for a saddle and its ends in our DFT code, with the learned potential PET-MAD choosing the steps, 2 runs (119 atoms): 449 to 860 s each on 16 vCPUs (AMD EPYC).", "rev-vdW-DF2 relaxation of a slab in our DFT code (108 atoms): 32 s on 16 vCPUs (AMD EPYC).", "rev-vdW-DF2 single point on a slab in our DFT code, with a search for lower electronic states, 3 runs (108 to 119 atoms): 19 to 245 s each on 16 vCPUs (AMD EPYC).", "r²SCAN+rVV10 single point on a slab in our DFT code, with a search for lower electronic states, 2 runs (108 to 119 atoms): 115 to 131 s each on 16 vCPUs (AMD EPYC).", "optB88-vdW single point on a slab in our DFT code, with a search for lower electronic states, 2 runs (108 to 119 atoms): 45 to 59 s each on 16 vCPUs (AMD EPYC).", "RPBE single point on a slab in our DFT code, with a search for lower electronic states, 2 runs (108 to 119 atoms): 34 to 42 s each on 16 vCPUs (AMD EPYC).", "searches for saddles and their ends with a learned potential, and not DFT (119 atoms): 39 s on one shared H100.", "rev-vdW-DF2 force constants of an adsorbate by finite differences in our DFT code, 2 runs (119 atoms): 366 to 593 s each on 16 vCPUs (AMD EPYC)."]}